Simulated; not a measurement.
{"formula": "HgZnTe2", "space_group": "Cm", "property": "band gap", "method": {"name": "HSE06, without phonons or spin–orbit coupling, but for the values that name the coupling", "program": "dft"}, "notes": ["The change that spin–orbit coupling makes to the gap is from HSE06 made self-consistent with it.", "In our tests on 16 gaps under 4 eV, HSE06 with the coupling was 0.2 eV narrower than measured on average, and it can be 1 eV narrower in an ionic crystal.", "The remaining notes are on the crystal's structure and ground state.", "The ground state's two gaps alone don't show whether spin–orbit coupling has inverted the bands."], "structure": {"cell": {"a": 14.747, "b": 4.436, "c": 7.739, "beta": 99.67}, "sites": [["Hg", "2a", 0, 0, 0], ["Hg", "2a", 0.2449, 0, 0.7335], ["Zn", "2a", 0.4938, 0, 0.4837], ["Zn", "2a", 0.7486, 0, 0.2426], ["Te", "2a", 0.194, 0, 0.0683], ["Te", "2a", 0.4384, 0, 0.7892], ["Te", "2a", 0.6747, 0, 0.5302], ["Te", "2a", 0.9301, 0, 0.3169]], "relaxed_in": "r²SCAN+rVV10", "starting_structure": "a calculated one from the Alexandria database"}, "values": {"band_gap_eV": 0.97, "gap_type": "direct", "valence_top_at": "Γ", "conduction_bottom_at": "Γ", "least_direct_gap_eV": 0.97, "band_gap_with_spin_orbit_eV": 0.69, "least_direct_gap_with_spin_orbit_eV": 0.69}, "ground_state": {"method": "r²SCAN+rVV10", "program": "dft", "energy_above_hull_meV_per_atom": 8, "band_gap_eV": 0.51, "band_gap_with_spin_orbit_eV": 0.29, "magnetic_order": "none"}, "notes_on_the_results": {"on_the_method": {"known_error": "In our tests on 27 semiconductors to which it gave under 1 eV, HSE06 missed the measured gap by 0.2 eV on average."}}, "run_times": {"this_property": ["HSE06 single point with band energies, 2 runs (8 atoms): 28 s (30 k-points, bands at 2 k-points) and 41 s (72 k-points, bands at 1 k-point) on 16 vCPUs (AMD EPYC).", "HSE06 single point (8 atoms, 48 k-points): 21 s on 16 vCPUs (AMD EPYC).", "HSE06+SOC single point (8 atoms, 48 k-points): 2.6 min on 16 vCPUs (AMD EPYC).", "HSE06+SOC single point with band energies (8 atoms, 48 k-points, bands at 5 k-points): 4.2 min on 32 vCPUs (AMD EPYC).", "Together these used 3.4 vCPU-hours."]}}